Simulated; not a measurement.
{"formula": "MoC", "space_group": "P6_3/mmc", "property": "relaxed structure and ground state", "method": {"name": "vdW-DF2", "program": "VASP 6.6.1", "in_general": "The crystal is relaxed with density functional theory in VASP, a plane-wave PAW code, using vdW-DF2, a nonlocal van der Waals functional, with spin. DFT starts from a learned potential's guess (PET-MAD or PET-OMat) where that lies near the starting structure, and from the starting structure too where the guess goes far. A few collinear magnetic orders are tried wherever a moment survives, and the relaxation keeps the starting symmetry unless such an order lowers it. All this is at 0 K, for perfectly ordered crystals, without zero-point energy, spin–orbit coupling or a Hubbard U. VASP gives the energies, forces and stresses, and our own optimiser moves the atoms and the cell, with the stress corrected for the finite cutoff."}, "structure": {"cell": {"a": 3.091, "c": 10.825}, "sites": [["Mo", "4f", "1/3", "2/3", 0.6201], ["C", "2a", 0, 0, 0], ["C", "2c", "1/3", "2/3", 0.25]], "relaxed_in": "vdW-DF2", "starting_structure": "a calculated one from the Materials Project", "before_relaxation": {"space_group": "P6_3/mmc", "cell": {"a": 2.993, "c": 10.93}, "sites": [["Mo", "4f", "1/3", "2/3", 0.6212], ["C", "2a", 0, 0, 0], ["C", "2c", "1/3", "2/3", 0.25]]}}, "values": {"volume_Å3_per_atom": 11.2, "density_g_per_cm3": 8.01, "formation_energy_eV_per_atom": 0.224, "band_gap_eV": 0.0, "magnetic_order": "none"}, "notes_on_the_results": {"notes": ["Relaxed MoC: space group P6_3/mmc, 8 atoms in the primitive cell, 11.20 Å³ per atom, 8.01 g/cm³", "Neighbours: Mo has 6 C (3 at 2.21 and 3 at 2.27 Å) and 10 Mo (1 at 2.81, 6 at 3.09 and 3 at 3.15 Å) [MoC₆ octahedron, angles 86 to 93°]. C1 has 6 Mo at 2.21 Å. C2 has 6 Mo at 2.27 Å.", "DFT ends in this structure both from the starting structure and from a learned potential's guess.", "Formation energy: 0.224 eV per atom, from bcc Mo (space group Im-3m) and graphite (space group P6_3/mmc).", "Magnetism: no moments. No lower state came from starting with parallel spins.", "Band gap (vdW-DF2): none, so it is a metal. The density of states at the Fermi level, averaged over about 0.1 eV, is 0.83 per eV per atom."]}, "run_times": {"this_calculation": ["The learned potential PET-MAD, first guess at the structure, which DFT may not use (8 atoms): 12 s on 4 vCPUs (AMD EPYC).", "VASP, vdW-DF2 single point, 5 runs (8 atoms): from 30 s (300 k-points, light settings) to 61 s (676 k-points) on 16 vCPUs, summing to 3.8 min.", "The learned potential PET-OMat, finite-difference Hessian to precondition DFT's relaxation, 3 runs (8 atoms): 9 to 11 s each on 4 vCPUs (AMD EPYC), summing to 31 s.", "VASP, vdW-DF2 relaxation, 3 runs (8 atoms): from 3.0 min (676 k-points, 4 steps) to 3.1 min (243 k-points, 6 steps) on 16 vCPUs (AMD EPYC), summing to 9.1 min.", "VASP, vdW-DF2 single point with band energies (8 atoms, 676 k-points, bands at 123 k-points): 90 s on 16 vCPUs (AMD EPYC).", "Together these used 3.9 vCPU-hours."]}}